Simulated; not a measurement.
{"formula": "Mg2ZrGa", "space_group": "P4/mmm", "property": "orbital make-up of the electronic states", "method": {"name": "r²SCAN, with Löwdin's projections of the states", "program": "our DFT code", "known_error": "In our tests on 61 crystals, our DFT code and VASP agreed within 0.05 eV on a centre and 1 point on a share nine times in ten, but another choice of orbitals often changes a share by 10 to 60% of itself, and typically moves a centre by 0.1 eV, or by 0.3 for an early metal's d and 0.7 for a metal's p."}, "notes": ["Our DFT code projects the states on free atoms' orbitals, made orthogonal by Löwdin's method, and our own script averages over energy, so counts and shares are approximate.", "A shell's centre is the mean energy of the middle 80% of its filled states, over all its element's atoms, and its marks are the means around their 10% and 90% points. Its count includes its share of the bonds, so a formally empty shell has one too.", "Energies are from the Fermi level, and states are counted down to −17 eV. A shell may have gaps between its marks, so its centre is a mean and needn't be a level. Weight in a distant band can pull a mark far out, and the centre too.", "Densities of states are of both spins, and are converged to about 5%, except beside narrow peaks and in dips. Those at the Fermi level are averaged over about 0.1 eV, so beside a steep edge they take in its tail.", "The rest of the states lies in shells that aren't named, such as most elements' outer s, or in no orbital, as between the atoms. Most metals' empty p shells aren't projected on, so their neighbours' counts and shares take in part of that weight."], "structure": {"cell": {"a": 4.165, "c": 4.484}, "sites": [["Mg", "2e", 0, 0.5, 0.5], ["Zr", "1a", 0, 0, 0], ["Ga", "1c", 0.5, 0.5, 0]], "relaxed_in": "r²SCAN", "starting_structure": "a calculated one from the Alexandria database"}, "values": {"filled_shells": {"Zr 4d": {"electrons_per_atom": 3.6, "centre_eV": -1.53, "lower_mark_eV": -4.2, "upper_mark_eV": -0.3}, "Ga 4s": {"electrons_per_atom": 1.4, "centre_eV": -6.4, "lower_mark_eV": -7.8, "upper_mark_eV": -3.4}, "Ga 4p": {"electrons_per_atom": 3.0, "centre_eV": -2.33, "lower_mark_eV": -4.7, "upper_mark_eV": -0.9}}, "states_at_the_fermi_level_per_eV_per_atom": 0.42, "mean_states_per_eV_per_atom_in_ranges_from_the_fermi_level": {"−1.5 to 0 eV": 0.62, "−0.3 to 0 eV": 0.43, "0 to 0.3 eV": 0.42, "0 to 1.5 eV": 0.4}, "shares_at_the_fermi_level_percent": {"Zr 4d": 72, "Ga 4p": 11, "the rest": 16}, "states_at_the_fermi_level_per_eV_per_atom_of_its_element": {"Zr 4d": 1.21, "Ga 4s": 0.003, "Ga 4p": 0.19}}, "ground_state": {"method": "r²SCAN", "program": "our DFT code", "energy_above_hull_meV_per_atom": 72, "magnetic_order": "none"}, "notes_on_the_results": {"notes": ["Within 1.5 eV of the Fermi level the density of states, per eV and atom and averaged over about 0.1 eV, is highest (1.04) at −1.45 eV. It stays above half of that from −1.78 to −0.83 eV, which reaches beyond those 1.5 eV. Within 1.5 eV of the Fermi level it is lowest (0.27) at +0.80 eV."]}, "run_times": {"this_property": ["Our DFT code, r²SCAN single point with density of states (4 atoms, 648 k-points, 3,840-point k-mesh for the density of states): 17 s on 4 vCPUs (AMD EPYC)."]}}